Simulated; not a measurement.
{"formula": "TaRuS4", "space_group": "Amm2", "property": "Mössbauer parameters", "of": {"nucleus": "99Ru"}, "method": {"name": "r²SCAN+rVV10", "program": "dft", "known_error": "In our tests its isomer shifts missed 11 measured ones by 0.06 mm/s on average, of a range of 1.9."}, "notes": ["The parameters are for atoms at rest. Velocities are for the γ ray of 89.4 keV. The coupling is eQVzz, for the excited level's tabulated quadrupole moment Q of +231 mb (Stone, IAEA, INDC(NDS)-0833, 2021).", "The isomer shift is against Ru metal, from the density at the nucleus by a straight line that is fitted to the measured shifts of 11 sites. Four of those are complex ions, which we calculated in salts of our own choice. We haven't compared this nucleus's calculated couplings with measured ones.", "Spin–orbit coupling is left out, which can move the gradients at and beside Ta. In our tests it moved some heavy elements' by next to nothing, and Bi's in Bi₂Se₃ by over half.", "Where the asymmetry is near 1, the signs and Vzz's axis say little."], "values": {"sites": {"Ru": {"isomer_shift_mm_per_s": -0.43, "quadrupole_coupling_mm_per_s": 0.15, "Vzz_1e21_V_per_m2": 1.88, "asymmetry": 0.99}}}, "structure": {"cell": {"a": 3.333, "b": 12.255, "c": 5.458}, "sites": [["Ru", "2a", 0, 0, 0], ["Ta", "2b", 0.5, 0, 0.4935], ["S", "4d", 0, 0.1277, 0.3281], ["S", "4e", 0.5, 0.1207, 0.8429]], "relaxed_in": "r²SCAN+rVV10", "starting_structure": "a calculated one from the Open Quantum Materials Database"}, "ground_state": {"method": "r²SCAN+rVV10", "program": "dft", "energy_above_hull_meV_per_atom": 97, "magnetic_order": "none"}, "notes_on_the_results": {"notes": ["At Ru the asymmetry is so near 1 that the quadrupole coupling and Vzz have no sign.", "By Löwdin's projections, Ru's d orbitals hold 7.11 electrons, and dxy + dx²−y² − (dxz + dyz)/2 − dz² is −0.03, with z along the axis of Vzz. These counts move charge from anions to cations, so they compare only between sites with like neighbours, and to about 0.03 electron. A positive imbalance makes Vzz more positive, but uneven p orbitals, which aren't counted, often outweigh it.", "The remaining notes are on the crystal's structure and ground state.", "Another structure of this formula, one built by analogy with a form of TaRuTe₄, in space group Pmn2_1, lies 12 meV per atom below the crystal."]}, "run_times": {"this_property": ["r²SCAN+rVV10 single point with electric field gradients, 2 runs (6 atoms): 13 s (1,792 k-points) and 22 s (3,600 k-points) on 16 vCPUs (AMD EPYC).", "r²SCAN+rVV10 single point (6 atoms, 792 k-points): 27 s on 4 vCPUs (AMD EPYC).", "Together these used 11 vCPU-minutes."]}}